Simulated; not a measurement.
{"formula": "MoPt4Cu", "space_group": "C2/m", "property": "electric field gradients and quadrupole couplings", "method": {"name": "r²SCAN", "program": "dft", "known_error": "These runs use's own PAW data, which differ from the ground state's."}, "notes": ["The gradients are for atoms at rest. Vzz is the tensor's principal value of largest size. A coupling is the size of eQVzz/h, for the isotope's tabulated quadrupole moment Q (Stone, IAEA, INDC(NDS)-0833, 2021). A site's number counts its element's sites in the structure's order.", "Spin–orbit coupling is left out, which can move the gradients at and beside Pt. In our tests it moved some heavy elements' by next to nothing, and Bi's in Bi₂Se₃ by over half."], "caution": "Some of these results are doubtful; see the notes after them.", "structure": {"cell": {"a": 9.211, "b": 2.745, "c": 7.682, "beta": 114.61}, "sites": [["Mo", "2a", 0, 0, 0], ["Pt", "4i", 0.3341, 0, 0.169], ["Pt", "4i", 0.3391, 0, 0.6652], ["Cu", "2c", 0, 0, 0.5]], "relaxed_in": "r²SCAN", "starting_structure": "a calculated one from the Alexandria database"}, "values": {"sites": {"Mo": {"Vzz_1e21_V_per_m2": 1.88, "asymmetry": 0.37, "isotope": "95Mo", "quadrupole_coupling_size_MHz": 1.0, "highest_NQR_line_MHz": 0.293}, "Pt1": {"Vzz_1e21_V_per_m2": 7.05, "asymmetry": 0.2, "Vzz_axis": "at 75° to its shortest bond (to Cu)"}, "Pt2": {"Vzz_1e21_V_per_m2": 9.33, "asymmetry": 0.04, "Vzz_axis": "at 69° to its shortest bond (to Cu)"}, "Cu": {"Vzz_1e21_V_per_m2": -0.53, "asymmetry": 0.16, "isotope": "63Cu", "quadrupole_coupling_size_MHz": 2.81, "highest_NQR_line_MHz": 1.41}}}, "ground_state": {"method": "r²SCAN", "program": "dft", "energy_above_hull_meV_per_atom": 65, "magnetic_order": "none"}, "notes_on_the_results": {"notes": ["By Löwdin's projections in the DFT code, Pt1's d orbitals hold 8.95 electrons, and dxy + dx²−y² − (dxz + dyz)/2 − dz² is +0.12, with z along the axis of Vzz; Pt2's d orbitals hold 8.99 electrons, and dxy + dx²−y² − (dxz + dyz)/2 − dz² is +0.08, with z along the axis of Vzz. These counts move charge from anions to cations, so they compare only between sites with like neighbours, and to about 0.03 electron. A positive imbalance makes Vzz more positive, but uneven p orbitals, which aren't counted, often outweigh it.", "The gradient at Pt1 and Pt2 is what is left of large parts that cancel.", "At Mo and Cu, a coarser mesh of k-points may change the gradient by up to a quarter, or by 0.04 × 10²¹ V/m² where it is small.", "We haven't compared a gradient at Pt1 and Pt2 with measurement, so the known error doesn't cover it."]}, "run_times": {"this_property": ["r²SCAN single point with electric field gradients (6 atoms, 4,500 k-points): 51 s on 16 vCPUs (Intel Xeon).", "r²SCAN single point with electric field gradients on a coarser k-mesh as a check (6 atoms, 2,304 k-points): 50 s on 4 vCPUs (Intel Xeon).", "r²SCAN single point (6 atoms, 972 k-points): 37 s on 4 vCPUs (AMD EPYC).", "Together these used 19 vCPU-minutes."]}}